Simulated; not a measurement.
{"formula": "Cs2GeCl6", "space_group": "Fm-3m", "property": "point defect", "of": {"defect": "Sr on Cs's site"}, "method": {"name": "r²SCAN+rVV10 supercell at one k-point, searched from several starting structures in PBEsol, corrected for its size, and set against HSE06's band edges", "program": "VASP 6.6.1, with our DFT code for the band edges and the permittivity, and pydefect 0.10.1 for the correction"}, "notes": ["Charges from +1 to −1 were calculated, in a supercell of 54 atoms whose images lie 12.4 Å apart. There, at one mean-value k-point, away from Γ, VASP relaxed eleven defect structures with PBEsol, and then, with r²SCAN+rVV10, the best at each charge that the defect held. A relaxation stops, often at its first step in the second functional, once it is predicted to gain under 4 meV more in the first or 8 meV in the second, and that gain is counted. One that runs out of steps may have up to 50 meV left. The size correction (after Kumagai and Oba) uses a static permittivity of 5.0.", "The remaining notes are on the crystal's structure and ground state.", "The gap of a halide in r²SCAN+rVV10 is typically 25 to 35% too narrow, by our tests."], "caution": "Some of these results are doubtful; see the notes after them.", "structure": {"cell": {"a": 10.147}, "sites": [["Cs", "8c", 0.25, 0.25, 0.25], ["Ge", "4a", 0, 0, 0], ["Cl", "24e", 0.2281, 0, 0]], "relaxed_in": "r²SCAN+rVV10", "starting_structure": "a measured one from the Crystallography Open Database"}, "values": {"host_band_gap_eV": 3.46, "stable_charges": [1, 0], "further_charges_may_be_stable": true, "transition_levels": [{"charges": "+1/0", "above_valence_band_eV": null, "below_conduction_band_eV": null}], "formation_energy_with_fermi_level_at_valence_band_top_eV": {"+1": -1.52, "0": null, "-1": 4.29}, "formation_energy_with_fermi_level_in_mid_gap_eV": 0.21, "growth_for_these_energies": {"favours_the_defect": "most", "chemical_potentials_from_elements_at_0_K_eV": {"Sr": -6.07, "Cs": -3.61}, "in_equilibrium_with": ["solid GeCl₄ from the Materials Project", "solid SrCl₂ from the Materials Project", "solid Cs₃Ge₂Cl₉ (structure by analogy)"]}, "unpaired_electrons": {"+1": 0, "0": 1}}, "ground_state": {"method": "r²SCAN+rVV10", "program": "our DFT code", "energy_above_hull_meV_per_atom": 0, "magnetic_order": "none"}, "notes_on_the_results": {"notes": ["Aligned by the mean electrostatic potential, HSE06's valence-band top lies 0.61 eV below r²SCAN+rVV10's, and its conduction-band bottom 0.34 eV above r²SCAN+rVV10's, whose gap is 2.52 eV with the supercell's settings. Unless it is said below, a deep level stays put while those edges move, so its depth changes by that edge's shift.", "It isn't known whether the defect can turn negative.", "At a charge of +1, it has 12 Cl at 3.33 to 3.41 Å, where Cs had 12 Cl at 3.59 Å. At a charge of 0 the defect has the localised electron. 34% of its orbital is on one Ge, with 62% in all on six Cl nearby. The Ge's 6 bonds to Cl, of 2.30 to 2.33 Å, lengthen by between 0.09 and 0.22 Å. Farther out, one Sr at 4.19 Å moves most, by 0.52 Å.", "At a charge of −1 it or the atoms near it can rearrange, but the best such structure that was found misses being stable by 0.20 eV where it comes nearest: it has 8 Cl at 2.89 to 3.72 Å, where Cs had 12 Cl at 3.59 Å (of which 4 Cl are now 3.88 to 4.29 Å away), and lies 0.7 Å off the site.", "The following capture's numbers are only for information, and aren't settled, since the energy of one of its two charges isn't. At a charge of 0 the defect can capture a hole from the valence-band top, which frees 2.15 eV. The atoms then move, by 6.2 amu^½ Å in mass-weighted distance, and give 1.08 eV to phonons, so the emission peaks at 1.07 eV. Of that relaxation, 0.25 eV is the correction for the cell's size, mostly for the ions' polarisation beyond it. The motion and its forces are only those within the cell. By the forces that set off that motion, the phonons' mean energy is 26 meV, and so the Huang–Rhys factor is 41. That makes the band 0.40 eV wide at half its height in the cold, and 0.58 eV at 300 K. The two states' parabolas cross 0.26 eV up, which is the classical barrier to capture without light. Any error in HSE06's gap passes into these energies.", "At a charge of 0 the electron is loosely trapped. In our tests such ones came out up to 1.1 eV deeper than in HSE06, so that charge's energy and levels aren't settled.", "These numbers aren't settled, and are only for information. With the Fermi level at the valence-band top, the formation energy came out at 0.63 eV at a charge of 0. A localised carrier's energy is from an orbital of the distorted cell without it, and moves with its band edge from r²SCAN to HSE06. Counted from the valence-band top, the runs put the level (+1/0) at 2.15 eV.", "Cl₂ is taken as no richer than at 1000 K and 1 bar, and all else is at 0 K. With the Fermi level less than 1.52 eV above the valence-band top its energy is below zero, so it would form until it had pushed the Fermi level back.", "Only the nearest neighbours are listed, so longer bonds may be left out. HSE06 often makes so wide a gap too narrow, by a few tenths of an eV or, in the widest, by over 2 eV, so levels may lie further from one edge or both than is given, and one just inside the true gap may be missed. The edges' error also passes into the formation energies of charged states, and of those with a shallow or localised carrier."], "on_the_method": {"known_error": "Twenty donors' levels were 0.15 eV from measured ones on average, but the seven deeper than 0.1 eV were 0.4 off and the worst 1.4; formation energies were 0.5 eV off for Schottky and Frenkel pairs, nearly all in halides, and a like calculation of neutral oxygen vacancies was 0.8 eV off."}}, "run_times": {"this_property": ["Our DFT code, r²SCAN single point, 2 runs (9 atoms): 6 s (4×4×4 k-mesh) and 7 s (6×6×6 k-mesh) on 4 vCPUs (AMD EPYC).", "Our DFT code, r²SCAN single point with band energies, 2 runs (9 atoms, 4×4×4 k-mesh): 6 s (bands at 20 k-points) and 6 s (bands at 2 k-points) on 4 vCPUs (AMD EPYC).", "Our DFT code, HSE06 single point (9 atoms, 4×4×4 k-mesh): 11 s on 16 vCPUs (AMD EPYC).", "Our DFT code, r²SCAN single point with band energies (9 atoms, 4×4×4 k-mesh, bands at 4 k-points): 7 s on 4 vCPUs (Intel Xeon).", "Our DFT code, r²SCAN DFPT Γ-point phonons, permittivity and Born charges with their ground state (9 atoms, 4×4×4 k-mesh, further k-points of its own for the field's response): 11 s on 16 vCPUs (AMD EPYC).", "pydefect, finite-size charge corrections, 15 runs: 2 to 4 s each on 4 vCPUs (AMD EPYC), summing to 37 s.", "Its runs, timed or not, include those on the perfect crystal, and any on an element, but not those behind its hull of competing phases."]}}